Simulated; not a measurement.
{"formula": "NiCo2IrSe8", "space_group": "P2/m", "property": "magnetic ground state among collinear orders", "method": {"name": "r²SCAN", "program": "dft", "known_error": "On metals of V to Ni other than oxides and halides in our tests, it told rightly whether a magnet has a net moment or is an antiferromagnet in 82 of 96, made strong magnets' net moments 14% too large on average, and gave moments to 13 of 22 that have no magnetic order. Its competing phases and elements may have used any of our builds. Put on one zero, their energies agreed within 0.13 meV per atom in nine of ten, but about one magnetic run in fifty ended in another state."}, "notes": ["The moments are spins alone, and a site's is that within a sphere whose radius is about 0.4 of its atom's shortest bond.", "A label such as Se1 counts that element's sites, in the structure's order.", "The values with spin–orbit coupling rest on a further run, with no atom moved and the spins started along c. All the others leave it out.", "The polarisation is averaged over about 0.1 eV.", "Moments that are too large can reverse the polarisation's sign, as they do in iron.", "In our tests r²SCAN made most magnetic metals' net moments too large, a few by over half. A weak moment can be several times too large, and even a large one may not be real.", "Without a U, r²SCAN can turn an insulating sulfide or selenide with moments into a metal, as r²SCAN did GaV₄S₈ in our tests, though most such metals had no gap in HSE06 either."], "caution": "Some of these results are doubtful; see the notes after them.", "values": {"magnetic_order": "ferrimagnetic", "kind_of_order_is_decided_in_this_method": true, "net_moment_μB_per_formula_unit": 1.2, "magnetisation_T": 0.063, "site_moments_μB": {"Ni": -1.13, "Co": 1.41, "Se1": -0.06, "Se3": -0.04}, "spin_polarisation_at_fermi_level_percent": 54, "with_spin_orbit": {"sizes_of_spin_moments_μB": {"Ni": 1.12, "Co": 1.42}, "net_spin_moment_μB_per_formula_unit": 1.21}, "without_it_on_the_same_k_points": {"sizes_of_spin_moments_μB": {"Ni": 1.13, "Co": 1.41}, "net_spin_moment_μB_per_formula_unit": 1.21}, "list_of_orders": [{"order": "the ground state's order (spins opposed in none of the Co–Co pairs at 3.72 Å, none at 3.76 Å, all of the Co–Ni pairs at 4.31 Å and none of the Ni–Ni pairs at 4.92 Å)", "energy_meV_per_magnetic_atom": -17.0}, {"order": "parallel spins", "energy_meV_per_magnetic_atom": 0}, {"order": "spins opposed in none of the Co–Co pairs at 3.72 Å, none at 3.76 Å, half of the Co–Ni pairs at 4.31 Å and none of the Ni–Ni pairs at 4.92 Å", "energy_meV_per_magnetic_atom": 0.9}, {"order": "spins opposed in all of the Co–Co pairs at 3.72 Å, none at 3.76 Å, all of the Co–Ni pairs at 4.31 Å and none of the Ni–Ni pairs at 4.92 Å", "energy_meV_per_magnetic_atom": 13.0}]}, "structure": {"cell": {"a": 4.923, "b": 7.447, "c": 5.991, "beta": 89.63}, "sites": [["Ni", "1a", 0, 0, 0], ["Co", "2l", 0.5, 0.2529, 0.5], ["Ir", "1b", 0, 0.5, 0], ["Se", "2m", 0.2024, 0, 0.6173], ["Se", "2n", 0.2062, 0.5, 0.6187], ["Se", "4o", 0.3003, 0.25, 0.125]], "relaxed_in": "r²SCAN", "starting_structure": "a calculated one from the Alexandria database"}, "ground_state": {"method": "r²SCAN", "program": "dft", "energy_above_hull_meV_per_atom": 15}, "notes_on_the_results": {"notes": ["By their coarse meshes of k-points, the list's energies can be several meV off.", "Spins are parallel out to 3.77 Å, and opposed in all of the Co–Ni pairs at 4.30 Å and in all at 4.32 Å.", "This is the lowest state found from 25 collinear starts. The list's distances and energies, per Ni or Co atom, are from rougher runs with fewer k-points, on the structure relaxed from parallel spins. With the two compared states relaxed and with the full k-points, this state lies 19.5 meV per Ni or Co atom below parallel spins. The list leaves out further states, from +12.2 up.", "It isn't a half-metal: the minority spin has a gap of 0.15 eV, but the Fermi level lies 0.19 eV below it."]}}